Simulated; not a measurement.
{"formula": "BiTeI", "space_group": "P3m1", "property": "the electronic and static permittivities, Born charges and optical vibrations at Γ", "method": {"name": "the dielectric response, starting from the crystal as relaxed in HSE06+D3", "program": "our DFT code", "run_in": "HSE06+D3", "as_run": ["Our DFT code calculated the response to a field and the vibrations at Γ by perturbation theory in HSE06+D3, for the relaxed crystal."], "by_quantity": ["birefringence: HSE06+D3, of the electrons alone, at long wavelengths; in size", "refractive index: HSE06+D3, of the electrons alone, at long wavelengths"], "in_general": "Perturbation theory gives the electronic permittivity and, except in most magnets, the Born charges. Where it can't take the ground state's functional, another stands in. Harmonic vibrations give the ions' part. Against measurements, r²SCAN's electronic permittivity was typically 5% off (HSE06's 2%), at worst 31% high or 66% low, and the top frequency 3%. Across 120 crystals, r²SCAN's static permittivity was typically 4% off below 20, and 21% above. Our DFT code gives the electrons' response and force constants. A repeat uses VASP. Our own scripts take slopes where runs give only forces or Berry phases, impose symmetry and sum rules, find the modes, and apply Gonze and Lee's formulas.", "caveats": ["It is sometimes given in P3, a subgroup of this structure's P3m1."]}, "notes": ["Our DFT code calculated the response to a field and the vibrations at Γ by perturbation theory in HSE06+D3, for the relaxed crystal."], "structure": {"cell": {"a": 4.285, "c": 6.71}, "sites": [["Bi", "1a", 0, 0, 0], ["Te", "1b", "1/3", "2/3", 0.2526], ["I", "1c", "2/3", "1/3", 0.688]], "relaxed_in": "HSE06+D3", "starting_structure": "a calculated one from the Materials Project"}, "values": {"electronic_permittivity": 11.83, "static_permittivity": 27.4, "refractive_index": 3.439, "birefringence": 0.618, "lowest_optical_vibration_at_Γ_in_cm⁻¹": 66, "highest_vibration_at_Γ_without_the_longitudinal_shift_in_cm⁻¹": 162, "highest_vibration_at_Γ_with_the_longitudinal_shift_in_cm⁻¹": 164}, "notes_on_the_results": {"notes": ["Electronic permittivity ε∞, with the ions held: 13.20 in the plane of a and b and 9.09 along c, with a mean of 11.83. Well below the gap and above the vibrations, the mean gives a refractive index of 3.439, and the birefringence is 0.618, with the lower index for a field along c.", "Born charges in e, as means over directions: Bi +4.52 (principal values +2.15, +5.70 and +5.70), Te −1.90 (principal values −2.85, −2.85 and −0.01), I −2.61 (principal values −2.85, −2.85 and −2.14). For a shift and a field along c they are +2.15, −0.01 and −2.14.", "Static permittivity, with the ions free and the cell held: 35.5 in the plane of a and b and 11.2 along c, with a mean of 27.4. Of the 15.5 that the ions add to the mean, 12.4 comes from the vibration at 66 cm⁻¹ (kinetic energy 66% I and 34% Bi) and 2.46 from that at 116 cm⁻¹ (72% Te and 21% Bi). The polar vibrations' mean frequency, weighted by what each adds and taken over inverse squares, is 71 cm⁻¹.", "Optical vibrations at Γ, without the longitudinal shift, in cm⁻¹: 66* (×2), 105*, 116* (×2), 162*. Those marked * are infrared-active. The lowest one's kinetic energy is 66% I and 34% Bi, and the highest one's 54% Te and 45% Bi. With the field that a long polar wave brings, the highest frequency in any direction is 164 cm⁻¹, and that vibration's kinetic energy is 48% Bi and 48% Te."]}, "run_times": {"this_calculation": ["Our DFT code, HSE06+D3 DFPT Γ-point phonons with their ground state (3 atoms, 243 k-points): 5.4 min on 32 vCPUs (Intel Xeon).", "Our DFT code, HSE06 single point (3 atoms, 100 k-points): 42 s on 16 vCPUs (Intel Xeon).", "Our DFT code, HSE06 DFPT permittivity and Born charges with their ground state (3 atoms, 100 k-points, 600-point k-mesh for the field's response in a reduced basis, 18-point k-mesh for the exact exchange in that response): 2.6 min on 32 vCPUs (Intel Xeon).", "Together these used 4.5 vCPU-hours."]}}